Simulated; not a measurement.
{"step": "SiH2I2* → SiHI2* + H*", "face": "MnP-type RhSi(011)", "about": "Part of a network of reactions for the thermal atomic layer deposition of RhSi on itself. The slab was cut from the crystal at rev-vdW-DF2's lattice (a = 5.570, b = 3.107, c = 6.393 Å), and is 7.0 Å thick, with its lowest 50% of atoms held and Si outermost. In rev-vdW-DF2 it had the lowest surface energy of 38 endings of 9 low-index faces that aren't polar, each in its smallest cell, at chemical potentials midway between those of the film's equilibria with its two neighbouring solids. In rev-vdW-DF2's tests of this slab with Cl, CO and an adatom, a finer k-mesh than the energies' moved an energy of adsorption by up to 0.02 eV (1.2%), and more held layers by 0.05 eV (3.8%), where the percentages are of those energies' mean size. The film is taken to be this form of the crystal, though it may grow in another, or be amorphous.", "method": "Plane-wave PAW DFT in our DFT code. rev-vdW-DF2 made the structures and vibrations, from starts that learned potentials proposed, and r²SCAN+rVV10, optB88-vdW and RPBE are single points on those structures. optB88-vdW is close kin to rev-vdW-DF2, so their agreement shows little, and RPBE has no dispersion, so it binds large fragments too weakly. A star marks what is adsorbed. Each fragment is alone in its cell on a clean face, where a film that grows is crowded and rough. Energies are electronic, with no zero-point energy unless they say so. The slab is Rh48Si48, with its lowest 48 atoms held, in a cell of 1.58 nm² by 25 Å, with a dipole correction. Its k-mesh is 2×2 shifted for structures and 2×2 shifted for energies, which are extrapolated from a Gaussian smearing of 0.2 eV. Each energy had a search for lower electronic states. rev-vdW-DF2's also tested for a magnet, and the other methods have spin only where it found one. Wavenumbers are with the slab held still, so by the reduced mass the stretch of a bond to one of its atoms is too low, by up to about half where that atom is much the lighter. Reactants and products are each at their lowest found, and apart, from runs that aren't among those timed here. For a metal complex that any cycle doses, a whole silane, H2, O2, O3 and N2O, that is only among the forms in which it lands from the gas. Free molecules and solids were relaxed in rev-vdW-DF2 too, in cells and meshes of their own, and each method has one cutoff for them and the slab. Atoms count as bonded within 1.22 times the sum of their covalent radii plus 0.1 Å, and hollows of different stacking aren't told apart.", "search": "The learned potential PET-MAD began 18 scans and 40 guesses with the bonds half made, and refined the lowest, which it also tried at 24 other places. Another learned potential climbed from 32 copies of the lowest tops. DFT tried 3 of the lowest paths, and a lower one may exist. Moves between sites and conformers are taken to be faster than the step. One calculator jumped between all these structures, which is the likely cause of any warning on its trajectory's energy.", "known_errors": ["Against 15 barriers of small molecules on Ru, Rh, Ir and NiAl, derived from measurements (three are those of functionals that match molecular beams, one of them RPBE), the mean absolute error was 0.41 eV (46% of the mean size) in rev-vdW-DF2, 0.50 (55%) in r²SCAN+rVV10, 0.35 (39%) in optB88-vdW and 0.16 (18%) in RPBE. On average rev-vdW-DF2 put the 7 from the gas 0.56 eV (77%) too low, the 5 splittings on the surface 0.29 eV (31%) too low and the 3 recombinations 0.28 eV (22%) too high. In rev-vdW-DF2, 29 differences between them of over 0.2 eV (0.87 on average) were 58% off, and 86% had the right sign. So rev-vdW-DF2 missed our pass mark (0.2 eV and 25%, with differences under 50% off and 85% right in sign). RPBE met it. Trends between faces are barely tested. No measured case had a halogen, a precursor or a large ligand, or was on Mo or a silicide.", "A random 162 steps were searched again on PET-MAD alone, about three times as hard and from another seed. In rev-vdW-DF2 its top was over 0.1 eV lower (about 14% of a typical barrier) in 24, and that much higher in 11. Only 10 of the lower ones were converged saddles that lead to the products, and those were at most 0.5 eV lower.", "As a test of the program alone, VASP made r²SCAN+rVV10 single points on the same structures for 1099 steps of smaller fragments without spin. Its barriers differed from our DFT code's by a mean 0.004 eV (0.6% of their mean size), and by at most 0.03."], "outcome": "The top is a saddle that was converged on DFT's forces, with a negative curvature along its mode. DFT relaxations from its two sides gave the structures before and after it. Those could stop at 0.05 eV/Å, so either may be a shelf and no true minimum. The saddle's mode hardly changes the reacting Si–H distance, so it's mainly another motion, such as a turn, a slide or an approach to the slab.", "top_above_the_reactants_eV": {"rev-vdW-DF2": 0.04, "r²SCAN+rVV10": 0.05, "optB88-vdW": 0.07, "RPBE": -0.05, "range": "0.12 eV, of values near zero (0.03 eV without RPBE)"}, "top_above_the_free_molecule_eV": {"rev-vdW-DF2": -0.73, "r²SCAN+rVV10": -0.78, "optB88-vdW": -0.76, "RPBE": 0.23, "range": "1.01 eV, 162% of their mean size (0.05 eV without RPBE)", "signs": "differ, but only by RPBE's"}, "reaction_energy_eV": {"rev-vdW-DF2": -1.41, "r²SCAN+rVV10": -1.56, "optB88-vdW": -1.31, "RPBE": -1.32, "range": "0.25 eV, 18% of their mean size (0.25 eV without RPBE)", "signs": "agree"}, "rates": {"about": "By transition-state theory, at kT/h over the highest in free energy of the top and the two sides, with no tunnelling, diffusion or count of equivalent paths. Where two fragments meet, a constant is per site, and is to be multiplied by both coverages. The adsorbate's atoms vibrate harmonically on a rigid slab, with imaginary modes and those under 50 cm⁻¹ raised to that, which understates the entropy of what is loosely bound.", "°C": [200, 300, 400], "forward": {"rev-vdW-DF2_zero_point_change_to_the_top_eV": -0.01, "rev-vdW-DF2_prefactor_over_the_top_at_300_°C_per_s": "2.4e+12", "log10_rate_constant_per_s": {"rev-vdW-DF2": [12.0, 12.1, 12.1], "r²SCAN+rVV10": [11.9, 12.0, 12.1], "optB88-vdW": [11.7, 11.9, 11.9], "RPBE": [13.0, 12.9, 12.9], "range": [1.3, 1.0, 1.0], "range_without_RPBE": [0.3, 0.2, 0.2]}}, "backward": {"rev-vdW-DF2_zero_point_change_to_the_top_eV": 0.0, "rev-vdW-DF2_prefactor_over_the_top_at_300_°C_per_s": "9.6e+12", "log10_rate_constant_per_s": {"rev-vdW-DF2": [-2.5, 0.2, 2.1], "r²SCAN+rVV10": [-4.3, -1.2, 0.9], "optB88-vdW": [-1.7, 0.9, 2.7], "RPBE": [-0.6, 1.8, 3.5], "range": [3.7, 3.0, 2.6], "range_without_RPBE": [2.6, 2.1, 1.8]}}, "from_the_gas": {"about": "Of an ideal gas that is trapped at every collision, and then either leaves or takes this step, on 15 sites a nm².", "collisions_per_site_and_s_at_10_Pa": [4800.0, 4400.0, 4000.0], "log10_chance_per_collision": {"rev-vdW-DF2": [0.0, 0.0, 0.0], "r²SCAN+rVV10": [0.0, 0.0, 0.0], "optB88-vdW": [0.0, 0.0, 0.0], "RPBE": [-7.3, -6.7, -6.3], "range": [7.3, 6.7, 6.3], "range_without_RPBE": [0.0, 0.0, 0.0]}}}, "in_rev-vdW-DF2": {"apart": {"SiH2I2*": "I to 1 Rh", "H*": "H to 1 Si", "SiHI2*": "Si to 2 Rh; H to 1 Rh; I to 1 Si"}, "along_the_path": {"before": {"eV_against_the_top_on_the_structures_mesh": -0.01, "parting_Si2–H4_Å": 1.53, "bonded": "H to 1 Rh"}, "top": {"eV_against_the_top_on_the_structures_mesh": 0.0, "parting_Si2–H4_Å": 1.56, "bonded": "H to 1 Rh; I to 1 Si"}, "after": {"eV_against_the_top_on_the_structures_mesh": -0.77, "parting_Si2–H4_Å": 2.22, "bonded": "I to 1 Si (×2); Si to 1 Rh and 1 Si; H to 2 Rh"}}, "at_the_top": {"bonds_to_the_slab_Å": {"H4–Rh(s)": [1.85], "I5–Si(s)": [3.1]}, "own_bonds_Å": {"I1–Si2": 2.47, "Si2–H3": 1.49, "Si2–H4": 1.56, "Si2–I5": 2.49}, "bader_charge_e": 0.06, "bader_charges_e": {"I1": -0.45, "Si2": 2.07, "H3": -0.61, "H4": -0.54, "I5": -0.42}, "work_function_eV": {"clean": 4.84, "with_it": 4.46}, "d_band_centre_of_the_bonded_atoms_when_clean_eV": -2.07, "largest_move_of_a_slab_atom_Å": 0.1, "wavenumbers_cm-1": "51i 15 22 26 48 67 93 286 348 415 575 681 1005 1651 2136", "structure_Å": "I1 0.00 0.00 3.11; Si2 -0.98 -2.21 2.60; H3 -0.38 -3.18 3.56; H4 -0.62 -2.68 1.16; I5 -3.42 -2.18 3.13; Rh(s) -1.14 -1.89 -0.44; Si(s) -3.48 -2.18 0.03"}}, "notes": ["SiH2I2* is taken as it lands from the gas, with no full bond from its Si to the slab. A form with one may be much lower, and may be the one in which it lands on another face.", "In RPBE the reactant lies above the free molecule at this structure, so that method's rates here mean little.", "In RPBE the top lies below the reactants or the products, so the barrier is only the rise to the higher of those."], "doubts": ["Some of these results are doubtful; see the notes after them."], "notes_on_the_results": {"doubts": ["On PET-MAD the molecule broke as it landed in 15 of 112 tries, so it probably also has a faster way to split than this one."]}, "run_times": ["a search for a fragment's poses with the learned potential PET-MAD (101 atoms): 701 s on 16 vCPUs (AMD EPYC).", "a search for a step's saddles with the learned potential PET-MAD (101 atoms): 1,677 s on 16 vCPUs (AMD EPYC).", "rev-vdW-DF2 search for a saddle and its ends in our DFT code, with the learned potential PET-MAD choosing the steps, 2 runs (101 atoms): 150 to 3,671 s each on 16 vCPUs (AMD EPYC, Intel Xeon).", "rev-vdW-DF2 relaxation of a slab in our DFT code (96 atoms): 34 s on 16 vCPUs (AMD EPYC).", "rev-vdW-DF2 single point on a slab in our DFT code, with a search for lower electronic states, 3 runs (96 to 101 atoms): 30 to 396 s each on 16 vCPUs (AMD EPYC, Intel Xeon).", "r²SCAN+rVV10 single point on a slab in our DFT code, with a search for lower electronic states, 2 runs (96 to 101 atoms): 138 to 303 s each on 16 vCPUs (AMD EPYC, Intel Xeon).", "optB88-vdW single point on a slab in our DFT code, with a search for lower electronic states, 2 runs (96 to 101 atoms): 26 to 37 s each on 16 vCPUs (AMD EPYC).", "RPBE single point on a slab in our DFT code, with a search for lower electronic states, 2 runs (96 to 101 atoms): 19 to 26 s each on 16 vCPUs (AMD EPYC).", "searches for saddles and their ends with a learned potential, and not DFT (101 atoms): 6 s on one shared H100.", "rev-vdW-DF2 force constants of an adsorbate by finite differences in our DFT code (101 atoms): 469 s on 16 vCPUs (AMD EPYC)."]}